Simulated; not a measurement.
{"formula": "Mg4Te3Se", "space_group": "R3m", "property": "spin–orbit splittings at the band edges", "method": {"name": "r²SCAN with spin–orbit coupling", "program": "dft", "known_error": "In our tests on 11 semiconductors with no atom heavier than tellurium, r²SCAN's split-off energies were typically 5% under the measured ones (in Carrier and Wei, arXiv:cond-mat/0403409), while its gaps are usually too narrow, and its spin splittings have had only one test against measurement (Sakano et al., arXiv:1205.3005)."}, "notes": ["The bands, and so the gap, were made self-consistent with spin–orbit coupling, with no atom moved.", "The remaining notes are on the crystal's structure and ground state.", "The gap in r²SCAN+rVV10 is typically 20 to 30% too narrow, by our tests.", "With spin–orbit coupling a gap in r²SCAN+rVV10 is usually too narrow, so it needn't be nearer the real one than the gap without."], "caution": "The crystal's structure or ground state is in some doubt; see the notes after the results.", "structure": {"cell": {"a": 4.46, "c": 43.801}, "sites": [["Mg", "3a", 0, 0, 0], ["Mg", "3a", 0, 0, 0.247], ["Mg", "3a", 0, 0, 0.4941], ["Mg", "3a", 0, 0, 0.741], ["Te", "3a", 0, 0, 0.1835], ["Te", "3a", 0, 0, 0.4305], ["Te", "3a", 0, 0, 0.9364], ["Se", "3a", 0, 0, 0.6824]], "relaxed_in": "r²SCAN+rVV10", "starting_structure": "a calculated one from the Alexandria database"}, "values": {"r²SCAN_gap_without_the_coupling_eV": 2.62, "r²SCAN_gap_with_the_coupling_eV": 2.36, "valence_top_at": "Γ", "conduction_bottom_at": "Γ", "valence_spin_splitting_meV": 0, "valence_spin_splitting_coefficient_α_eV_Å": "under 0.05", "conduction_spin_splitting_meV": 0, "conduction_spin_splitting_coefficient_α_eV_Å": "under 0.05"}, "ground_state": {"method": "r²SCAN+rVV10", "program": "dft", "energy_above_hull_meV_per_atom": 26, "magnetic_order": "none"}, "notes_on_the_results": {"notes": ["Without the coupling, neither edge is a threefold level that lies clear of the other bands, so no split-off energy is given.", "Spins at the valence edge: the band's two branches lie within 1 meV of each other. Near Γ they have no splitting that is linear in k, or one with a coefficient under 0.05 eV Å.", "Spins at the conduction edge: the band's two branches lie within 1 meV of each other. Near Γ they have no splitting that is linear in k, or one with a coefficient under 0.05 eV Å.", "The remaining notes are on the crystal's structure and ground state.", "Another structure of this formula, one from the Materials Project in space group P-4m2, lies 7 meV per atom below the crystal."]}, "run_times": {"this_property": ["r²SCAN single point, 2 runs (8 atoms): 7 s (49 k-points) and 14 s (169 k-points) on 4 vCPUs (AMD EPYC).", "r²SCAN single point with band energies, 2 runs (8 atoms, 49 k-points): 9 s (bands at 8 k-points) and 15 s (bands at 41 k-points) on 4 vCPUs (AMD EPYC).", "r²SCAN+SOC single point with band energies (8 atoms, 49 k-points, with a search for the band edges over many further k-points): 23 s on 16 vCPUs (AMD EPYC).", "Together these used 9.1 vCPU-minutes."]}}